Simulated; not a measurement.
{"formula": "Zr8C3N3S2", "space_group": "P-3m1", "property": "relaxed structure and formation energy", "method": {"name": "r²SCAN", "program": "dft", "known_error": "On compounds other than oxides and halides in our tests, it missed measured formation enthalpies by 0.06 eV per atom and volumes by 1.6% on average. Its competing phases and elements may have used any of our builds. Put on one zero, their energies agreed within 0.13 meV per atom in nine of ten, but about one magnetic run in fifty ended in another state."}, "notes": ["A learned potential took the relaxation's first steps, and DFT finished it. No distortion of lower symmetry was looked for, except any that an order of spins or orbitals brings, so the crystal may be unstable against one.", "The hull is built from a list of measured and predicted phases of these elements, in the same method. Most of those were relaxed by a learned potential and then loosely by DFT, which in a few left the potential's cell as it was.", "In our tests the cohesive energies of 22 transition metals missed by 0.4 eV per atom on average, and a compound carries its elements' errors in proportion.", "The states at the Fermi level are averaged over about 0.1 eV.", "A label such as Zr1 counts that element's sites, in the structure's order.", "Our list of phases has no other structure of this formula, so none was compared."], "structure": {"cell": {"a": 3.353, "c": 22.795}, "sites": [["Zr", "2c", 0, 0, 0.172], ["Zr", "2c", 0, 0, 0.3343], ["Zr", "2d", "1/3", "2/3", 0.0574], ["Zr", "2d", "1/3", "2/3", 0.4412], ["C", "1a", 0, 0, 0], ["C", "2d", "1/3", "2/3", 0.8788], ["N", "1b", 0, 0, 0.5], ["N", "2d", "1/3", "2/3", 0.6116], ["S", "2d", "1/3", "2/3", 0.2544]], "relaxed_in": "r²SCAN", "before_relaxation": {"source": "a calculated one from the Open Quantum Materials Database", "space_group": "P-3m1", "cell": {"a": 3.354, "c": 22.906}, "sites": [["Zr", "2c", 0, 0, 0.1714], ["Zr", "2c", 0, 0, 0.3327], ["Zr", "2d", "1/3", "2/3", 0.0573], ["Zr", "2d", "1/3", "2/3", 0.4409], ["C", "1a", 0, 0, 0], ["C", "2d", "1/3", "2/3", 0.8801], ["N", "1b", 0, 0, 0.5], ["N", "2d", "1/3", "2/3", 0.6127], ["S", "2d", "1/3", "2/3", 0.2531]]}}, "values": {"formation_energy_eV_per_atom": -1.566, "energy_above_hull_meV_per_atom": 82, "cohesive_energy_eV_per_atom": 7.11, "band_gap_eV": 0.0, "states_at_fermi_level_per_eV_per_atom": 0.27, "unenhanced_sommerfeld_coefficient_mJ_per_K2_per_mol_of_atoms": 0.63, "density_g_per_cm3": 6.52, "volume_Å3_per_atom": 13.87, "magnetic_order": "none", "dimensions_of_bonding": 3, "is_polar": false, "nearest_neighbours_Å": {"Zr–C": 2.26, "Zr–N": 2.28, "Zr–S": 2.66}, "neighbours": {"Zr1": "3 C at 2.26 Å, 3 S at 2.70 Å and 10 Zr (3 at 3.25, 6 at 3.35 and 1 at 3.70 Å) [ZrC₃S₃ octahedron, angles 77 to 96°]", "Zr2": "3 N at 2.30 Å, 3 S at 2.66 Å and 10 Zr (3 at 3.11, 6 at 3.35 and 1 at 3.70 Å) [ZrN₃S₃ octahedron, angles 78 to 94°]", "Zr3": "6 C (3 at 2.34 and 3 at 2.42 Å) and 12 Zr (6 at 3.25 and 6 at 3.35 Å) [ZrC₆ octahedron]", "Zr4": "6 N (3 at 2.28 and 3 at 2.35 Å) and 12 Zr (3 at 3.11, 3 at 3.31 and 6 at 3.35 Å) [ZrN₆ octahedron, angles 87 to 95°]", "C1 and C2": "6 Zr at 2.26 to 2.42 Å", "N1": "6 Zr at 2.35 Å", "N2": "6 Zr (3 at 2.28 and 3 at 2.30 Å)", "S": "6 Zr (3 at 2.66 and 3 at 2.70 Å)"}, "lowest_mixture_of_other_formulas": [{"formula": "Zr2CS", "space_group": "P6_3/mmc", "share_of_atoms": 0.5, "formation_energy_eV_per_atom": -1.552, "structure_is_from": "the Materials Project"}, {"formula": "Zr3CN2", "space_group": "Immm", "share_of_atoms": 0.375, "formation_energy_eV_per_atom": -1.675, "structure_is_from": "Alexandria"}, {"formula": "ZrN", "space_group": "P6_3/mmc", "share_of_atoms": 0.125, "formation_energy_eV_per_atom": -1.953, "structure_is_from": "our own calculations"}], "energy_above_that_mixture_meV_per_atom": 82}, "notes_on_the_results": {"notes": ["Through its 0 to 6 C, 0 to 6 N and 0 to 3 S, each Zr shares a face with 0 to 1 Zr, edges with 9 to 12 Zr, and corners with 6 to 9 Zr (Zr–C/S/N–Zr 138 to 180°).", "The formation energy is relative to ω-Zr (lower in r²SCAN than its usual form), graphite, N₂ molecules and orthorhombic S₈.", "The ZrN in the mixture lies 16 meV per atom below a measured form, which is in space group Fm-3m (COD 1538058).", "No lower state came from starting with parallel spins."]}, "run_times": {"relaxation_and_ground_state": ["The learned potential PET-MAD, first guess at the structure, which DFT may not use (16 atoms): 9 s on 4 vCPUs (AMD EPYC).", "r²SCAN single point, 2 runs (16 atoms): 16 s (225 k-points, light settings) and 18 s (49 k-points, spin-polarised) on 4 vCPUs (Intel Xeon).", "r²SCAN single point, 3 runs (16 atoms): from 9 s (225 k-points, spin-polarised, light settings) to 11 s (450 k-points) on 16 vCPUs (Intel Xeon), summing to 30 s.", "r²SCAN relaxation (16 atoms, 225 k-points, 6 steps): 19 s on 16 vCPUs (Intel Xeon).", "r²SCAN single point with band energies (16 atoms, 288 k-points, bands at 131 k-points): 18 s on 16 vCPUs (Intel Xeon).", "Together these used 21 vCPU-minutes."]}}